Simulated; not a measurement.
{"formula": "Pt2CdSi", "space_group": "Pmmn", "property": "orbital make-up of the electronic states", "method": {"name": "r²SCAN, with Löwdin's projections of the states", "program": "our DFT code", "known_error": "In our tests on 61 crystals, our DFT code and VASP agreed within 0.05 eV on a centre and 1 point on a share nine times in ten, but another choice of orbitals often changes a share by 10 to 60% of itself, and typically moves a centre by 0.1 eV, or by 0.3 for an early metal's d and 0.7 for a metal's p."}, "notes": ["Our DFT code projects the states on free atoms' orbitals, made orthogonal by Löwdin's method, and our own script averages over energy, so counts and shares are approximate.", "A shell's centre is the mean energy of the middle 80% of its filled states, over all its element's atoms, and its marks are the means around their 10% and 90% points. Its count includes its share of the bonds, so a formally empty shell has one too.", "In our tests against measurement (in arXiv:1505.05245 and arXiv:2007.11150), r²SCAN put the d states of Zn and Cd 1.6 to 3.2 eV too high.", "Energies are from the Fermi level, and states are counted down to −12 eV, or −17 for Cd 4d and Si 3p. A shell may have gaps between its marks, so its centre is a mean and needn't be a level. Weight in a distant band can pull a mark far out, and the centre too.", "Densities of states are of both spins, and are converged to about 5%, except beside narrow peaks and in dips. Those at the Fermi level are averaged over about 0.1 eV, so beside a steep edge they take in its tail.", "These states are calculated without spin–orbit coupling, which would split Pt 5d."], "caution": "Some of these results are doubtful; see the notes after them.", "structure": {"origin_choice": 2, "cell": {"a": 3.65, "b": 5.515, "c": 6.971}, "sites": [["Pt", "4e", 0.25, -0.0013, 0.197], ["Cd", "2a", 0.25, 0.25, 0.5545], ["Si", "2b", 0.25, 0.75, 0.907]], "relaxed_in": "r²SCAN", "starting_structure": "a guess, made by putting other elements into another crystal's structure, and relaxing or resizing it with learned potentials"}, "values": {"filled_shells": {"Pt 5d": {"electrons_per_atom": 9.1, "centre_eV": -4.08, "lower_mark_eV": -6.5, "upper_mark_eV": -2.3}, "Cd 4d": {"electrons_per_atom": 10.0, "centre_eV": -9.0, "lower_mark_eV": -9.3, "upper_mark_eV": -8.5}, "Si 3p": {"electrons_per_atom": 2.7, "centre_eV": -5.11, "lower_mark_eV": -7.7, "upper_mark_eV": -1.1}}, "states_at_the_fermi_level_per_eV_per_atom": 0.27, "mean_states_per_eV_per_atom_in_ranges_from_the_fermi_level": {"−1.5 to 0 eV": 0.26, "−0.3 to 0 eV": 0.28, "0 to 0.3 eV": 0.27, "0 to 1.5 eV": 0.35}, "shares_at_the_fermi_level_percent": {"Pt 5d": 30, "Si 3p": 29, "Cd 4d": 1, "the rest": 40}, "states_at_the_fermi_level_per_eV_per_atom_of_its_element": {"Pt 5d": 0.17, "Cd 4d": 0.007, "Si 3p": 0.32}}, "ground_state": {"method": "r²SCAN", "program": "our DFT code", "energy_above_hull_meV_per_atom": 0, "magnetic_order": "none"}, "notes_on_the_results": {"notes": ["Within 1.5 eV of the Fermi level the density of states, per eV and atom and averaged over about 0.1 eV, is highest (0.43) at +0.75 eV. Within 1.5 eV of the Fermi level it is lowest (0.21) at −0.45 eV.", "The rest of the states lies in shells that aren't named, such as most elements' outer s, or in no orbital, as between the atoms. At the Fermi level it is so large that the named shells are a poor description. Most metals' empty p shells aren't projected on, so their neighbours' counts and shares take in part of that weight."]}, "run_times": {"this_property": ["Our DFT code, r²SCAN single point with density of states (8 atoms, 350 k-points, 2,160-point k-mesh for the density of states): 12 s on 16 vCPUs (AMD EPYC)."]}}